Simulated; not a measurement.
{"formula": "CsLi2I2Cl", "space_group": "Cmcm", "property": "relaxed structure and formation energy", "method": {"name": "r²SCAN+rVV10", "program": "dft"}, "notes": ["A learned potential took the relaxation's first steps, and DFT finished it. No distortion of lower symmetry was looked for, except any that an order of spins or orbitals brings, so the crystal may be unstable against one.", "The values with spin–orbit coupling rest on a further run, with no atom moved. All the others leave it out.", "The hull is built from a list of measured and predicted phases of these elements, in the same method. Most of those were relaxed by a learned potential and then loosely by DFT, which in a few left the potential's cell as it was.", "The formation energy is relative to bcc Cs, bcc Li, solid I₂ and Cl₂ molecules.", "Our list of phases has no other structure of this formula, so none was compared.", "The gap of a halide in r²SCAN+rVV10 is typically 25 to 35% too narrow, by our tests.", "With spin–orbit coupling a gap in r²SCAN+rVV10 is usually too narrow, so it needn't be nearer the real one than the gap without."], "values": {"formation_energy_eV_per_atom": -1.736, "energy_above_hull_meV_per_atom": 28, "cohesive_energy_eV_per_atom": 3.11, "band_gap_eV": 4.65, "gap_is_direct": false, "least_direct_gap_eV": 4.78, "density_g_per_cm3": 3.58, "volume_Å3_per_atom": 33.74, "magnetic_order": "none", "formation_energy_with_spin_orbit_eV_per_atom": -1.727, "band_gap_with_spin_orbit_eV": 4.52, "least_direct_gap_with_spin_orbit_eV": 4.52, "dimensions_of_bonding": 3, "is_polar": false, "nearest_neighbours_Å": {"Li–Cl": 2.39, "Li–I": 2.7, "Cs–I": 3.88}, "neighbours": {"Cs": "8 I (4 at 3.88, 2 at 3.95 and 2 at 4.22 Å) [distorted CsI₈ cube]", "Li": "2 Cl at 2.39 Å (102° apart) and 2 I at 2.70 Å [LiCl₂I₂ tetrahedron, angles 102 to 120°]", "I": "2 Li at 2.70 Å (71° apart) and 4 Cs (2 at 3.88, 1 at 3.95 and 1 at 4.22 Å)", "Cl": "4 Li at 2.39 Å"}, "shortest_distances_of_other_pairs_Å": {"Li–Li": 3.0, "Cs–Cl": 4.41}, "lowest_mixture_of_other_formulas": [{"formula": "Cs3Li2I5", "space_group": "C2/m", "share_of_atoms": 0.556, "formation_energy_eV_per_atom": -1.628, "structure_is_from": "the Materials Project"}, {"formula": "LiCl", "space_group": "Fm-3m", "share_of_atoms": 0.333, "formation_energy_eV_per_atom": -2.126, "structure_is_from": "the Materials Project"}, {"formula": "LiI", "space_group": "Fm-3m", "share_of_atoms": 0.111, "formation_energy_eV_per_atom": -1.365, "structure_is_from": "the Materials Project"}], "energy_above_that_mixture_meV_per_atom": 28}, "structure": {"cell": {"a": 10.542, "b": 12.217, "c": 6.287}, "sites": [["Cs", "4c", 0, 0.1651, 0.25], ["Li", "8e", 0.3577, 0, 0], ["I", "8g", 0.2117, 0.8718, 0.25], ["Cl", "4c", 0, 0.5819, 0.25]], "relaxed_in": "r²SCAN+rVV10", "before_relaxation": {"source": "a calculated one from the Alexandria database", "space_group": "Cmcm", "cell": {"a": 10.699, "b": 13.704, "c": 6.293}, "sites": [["Cs", "4c", 0, 0.1772, 0.25], ["Li", "8e", 0.3582, 0, 0], ["I", "8g", 0.2194, 0.8782, 0.25], ["Cl", "4c", 0, 0.5743, 0.25]]}}, "notes_on_the_results": {"notes": ["Through its 2 I and 2 Cl, Li shares edges with 3 Li, and corners with 2 Li (Li–Cl–Li 131°). That count leaves out Cs.", "No moments survive from a start with parallel spins.", "The band gap is indirect, from the zone-boundary point k = (0, 0, 0.5) to Γ. The least direct gap lies at Γ. Here k is in the reciprocal axes of the conventional cell."], "on_the_method": {"known_error": "On compounds with a large volume per atom in our tests, it missed measured formation enthalpies by 0.06 eV per atom and volumes by 1.7% on average. Its competing phases and elements may have used any of our builds. Put on one zero, their energies agreed within 0.13 meV per atom in nine of ten, but about one magnetic run in fifty ended in another state."}}, "run_times": {"relaxation_and_ground_state": ["The learned potential PET-MAD, first guess at the structure, which DFT may not use (12 atoms): 17 s on 4 vCPUs (AMD EPYC).", "r²SCAN+rVV10 single point, 3 runs (12 atoms): from 15 s (16 k-points) to 26 s (90 k-points) on 4 vCPUs (Intel Xeon), summing to 60 s.", "r²SCAN+rVV10 relaxation (12 atoms, 24 k-points, 6 steps): 18 s on 4 vCPUs (Intel Xeon).", "r²SCAN+rVV10 single point with band energies (12 atoms, 24 k-points, bands at 34 k-points): 6 s on 16 vCPUs (Intel Xeon).", "r²SCAN+rVV10 single point with band energies (12 atoms, 24 k-points, bands at 15 k-points): 20 s on 4 vCPUs (Intel Xeon).", "r²SCAN+rVV10+SOC single point with band energies, 2 runs (12 atoms, 16 k-points): 17 s (bands at 10 k-points) and 27 s (with a search for the band edges over many further k-points) on 16 vCPUs (Intel Xeon).", "Together these used 21 vCPU-minutes."]}}